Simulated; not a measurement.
{"formula": "Rb2K2OCl2", "space_group": "I4/mmm", "property": "orbital make-up of the electronic states", "method": {"name": "r²SCAN+rVV10, with Löwdin's projections of the states", "program": "our DFT code", "known_error": "In our tests on 61 crystals, our DFT code and VASP agreed within 0.05 eV on a centre and 1 point on a share nine times in ten, but another choice of orbitals often changes a share by 10 to 60% of itself, and typically moves a centre by 0.1 eV, or by 0.3 for an early metal's d and 0.7 for a metal's p."}, "notes": ["Our DFT code projects the states on free atoms' orbitals, made orthogonal by Löwdin's method, and our own script averages over energy, so counts and shares are approximate.", "A shell's centre is the mean energy of the middle 80% of its filled states, over all its element's atoms, and its marks are the means around their 10% and 90% points. Its count includes its share of the bonds, so a formally empty shell has one too.", "What a shell has below the lowest energy that is counted, as in the 2s bands of N, O and F, is left out, so its count can be short.", "Energies are from the valence-band top, and states are counted down to −12 eV, or −17 for Rb 4p and K 3p. A shell may have gaps between its marks, so its centre is a mean and needn't be a level. Weight in a distant band can pull a mark far out, and the centre too.", "The shares of the highest filled and the lowest empty state are means over any states that are degenerate with them. Those within 0.3 eV can differ, since a flatter band nearby can outweigh that state.", "These states are calculated without spin–orbit coupling, which would split Rb 4p.", "The remaining notes are on the crystal's structure and ground state.", "The gap in r²SCAN+rVV10 is typically 20 to 30% too narrow, by our tests."], "caution": "Some of these results are doubtful; see the notes after them.", "values": {"filled_shells": {"Rb 4p": {"electrons_per_atom": 6.0, "centre_eV": -12.09, "lower_mark_eV": -12.2, "upper_mark_eV": -11.7}, "K 3p": {"electrons_per_atom": 6.0, "centre_eV": -13.76, "lower_mark_eV": -14.0, "upper_mark_eV": -13.1}, "O 2p": {"electrons_per_atom": 5.4, "centre_eV": -0.54, "lower_mark_eV": -0.9, "upper_mark_eV": -0.1}, "Cl 3p": {"electrons_per_atom": 5.8, "centre_eV": -4.36, "lower_mark_eV": -4.5, "upper_mark_eV": -4.2}}, "shares_within_0.3_eV_of_the_valence_band_top_percent": {"O 2p": 92, "the rest": 8}, "shares_within_0.3_eV_of_the_conduction_band_bottom_percent": {"Cl 3p": 2, "O 2p": 1, "the rest": 97}, "shares_of_the_highest_filled_state_percent": {"O 2p": 94, "the rest": 6}, "shares_of_the_lowest_empty_state_percent": {"Cl 3p": 1, "the rest": 99}}, "structure": {"cell": {"a": 5.051, "c": 16.506}, "sites": [["Rb", "4e", 0, 0, 0.1604], ["K", "4c", 0, 0.5, 0], ["O", "2a", 0, 0, 0], ["Cl", "4e", 0, 0, 0.3628]], "relaxed_in": "r²SCAN+rVV10", "starting_structure": "a calculated one, made by putting other elements into a structure from the Materials Project or the Crystallography Open Database and relaxing it with the learned potential PET-OMat"}, "ground_state": {"method": "r²SCAN+rVV10", "program": "our DFT code", "energy_above_hull_meV_per_atom": 23, "magnetic_order": "none"}, "repeats": [{"of": "the analysis of the shells", "report": ["Our own script projected VASP's r²SCAN+rVV10 states of our DFT code's structure on free atoms' orbitals, made orthogonal by Löwdin's method, so counts and shares are approximate.", "Filled states per atom, of the shells that this analysis covers, with their centre, and in brackets their mean energies around the 10% and the 90% mark: Rb 4p, 6.0 electrons at −12.09 eV (−12.23 to −11.71); K 3p, 6.0 electrons at −13.77 eV (−14.01 to −13.14); O 2p, 5.4 electrons at −0.54 eV (−0.89 to −0.14); Cl 3p, 5.8 electrons at −4.36 eV (−4.53 to −4.22).", "Energies are from the valence-band top, and states are counted down to −12 eV, or −17 for Rb 4p and K 3p. A shell may have gaps between its marks, and a little weight in a distant band can pull either one far out.", "The highest energy at which Rb 4p holds most of the states is −11.65 eV, and the next band begins 7.00 eV above that. The highest energy at which K 3p holds most of the states is −12.75 eV, and the next band begins 0.45 eV above that."]}, {"of": "the analysis of the band edges", "report": ["Our own script projected VASP's r²SCAN+rVV10 states of our DFT code's structure on free atoms' orbitals, made orthogonal by Löwdin's method, so counts and shares are approximate.", "States within 0.3 eV of the valence-band top: 92% O 2p and 7% in other orbitals. The highest filled state itself is 94% O 2p and 6% in other orbitals.", "States within 0.3 eV of the conduction-band bottom: 2% Cl 3p, 1% O 2p and 97% in other orbitals. The lowest empty state itself is 1% Cl 3p and 99% in other orbitals.", "The analysis covers only O 2p and Cl 3p, so any other shell, such as the s of Rb and K, counts among the other orbitals, however large its part."]}], "notes_on_the_results": {"notes": ["The highest energy at which Rb 4p holds most of the states is −11.64 eV, and the next band begins 7.00 eV above that. The highest energy at which K 3p holds most of the states is −12.74 eV, and the next band begins 0.45 eV above that.", "The rest of the states lies in shells that aren't named, such as most elements' outer s, or in no orbital, as between the atoms. At the conduction-band bottom it is so large that the named shells are a poor description. Most metals' empty p shells aren't projected on, so their neighbours' counts and shares take in part of that weight."]}, "run_times": {"this_property": ["Our DFT code, r²SCAN+rVV10 single point with density of states (7 atoms, 5×5×5 k-mesh, 12×12×12 k-mesh for the density of states): 15 s on 16 vCPUs (Intel Xeon)."]}}